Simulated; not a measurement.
{"formula": "PrRu4P12", "space_group": "Im-3", "property": "the thermal expansion, the Grüneisen parameter, and the volume and bulk modulus when warm", "method": {"name": "quasi-harmonic phonons, starting from the crystal as relaxed in r²SCAN", "program": "The DFT code; the learned potential PET-OMat", "settings": {"functional": "r2SCAN", "axes": false}, "run_in": "r²SCAN", "by_quantity": ["bulk modulus: r²SCAN, Reuss's bound at 300 K", "Grüneisen parameter, linear thermal expansion: r²SCAN, quasi-harmonic to first order, at 300 K", "heat capacity: r²SCAN, quasi-harmonic to first order, at constant pressure, with the electrons' part, if any, at 300 K", "mean linear thermal expansion: r²SCAN, quasi-harmonic to first order"], "in_general": "Phonons at a few wavevectors are calculated with the crystal pulled and pushed, after relaxing it in the chosen functional. Grüneisen's relation gives the expansion, at the volume of 0 K. Further anharmonicity and magnetic disorder are left out. For 50 simple crystals at 300 K, PBEsol and r²SCAN were typically 5–10% off measurement, and one time in ten a quarter off (Adachi, 2009; Corruccini and Gniewek, 1961; others). The DFT code gives the forces and stresses. Our own scripts take the compliance and the phonons by finite differences, and sum over the modes. Learned potentials, on structures that they relaxed, usually guide the choice of wavevectors and swelling.", "caveats": ["Learned potentials only chose its wavevectors and screened its stability.", "This first-order formula was chosen here over the full quasi-harmonic one because it matched measured expansions better, and this crystal may have been among those compared.", "Our PAW files hold the 4f electrons of Pr in the core, as those of a trivalent ion, so its 4f moments and levels are left out unless a method treats that shell by name."]}, "values": {"mean_linear_thermal_expansion_at_300_K_by_r²SCAN_in_10⁻⁶/K": 6.7, "mean_linear_thermal_expansion_from_300_to_1000_K_by_r²SCAN_in_10⁻⁶/K": 7.6, "mean_Grüneisen_parameter_at_300_K_by_r²SCAN": 1.52, "thermal_pressure_coefficient_at_300_K_by_r²SCAN_in_MPa/K": 3.44, "Reuss_bulk_modulus_at_300_K_by_r²SCAN_in_GPa": "168.1 (and 173.8 at 0 K without vibrations)", "heat_capacity_at_constant_pressure_at_300_K_by_r²SCAN_in_J/(K·mol_of_atoms)": 21.5, "volume_at_300_K_with_vibrations_by_r²SCAN_in_Å³_per_atom": "15.64 (and 15.51 without them)", "mean_linear_thermal_expansion_at_300_K_in_the_full_quasi-harmonic_approximation_by_r²SCAN_in_10⁻⁶/K": 6.9, "share_of_the_positive_part_of_the_expansion_at_300_K_that_modes_with_a_negative_Grüneisen_parameter_cancel_by_r²SCAN_in_%": 0}, "structure": {"cell": {"a": 8.079}, "sites": [["Pr", "2a", 0, 0, 0], ["Ru", "8c", 0.25, 0.25, 0.25], ["P", "24g", 0, 0.1436, 0.3581]], "relaxed_in": "r²SCAN", "starting_structure": "a calculated one from the Materials Project"}, "notes_on_the_results": {"notes": ["Thermal expansion, quasi-harmonic to first order, in the DFT code with r²SCAN. The phonons are frozen waves at one special wavevector, in a supercell of 34 atoms, with the crystal pulled and pushed by up to 0.8%. The wavevectors were chosen by the learned potential PET-OMat, which gives 7.5 × 10⁻⁶/K for the mean coefficient, on a structure that the potential relaxed and DFT didn't. In our tests such a set typically missed a denser one's mean coefficient by 1%, and one time in ten by 4%.", "At 300 K the mean linear coefficient is 6.7 × 10⁻⁶/K. The mean coefficient is 2.7 at 100 K, 5.5 at 200 K, 7.3 at 400 K, 7.5 at 500 K, 7.8 at 700 K, 8.0 at 1000 K and 8.0 at 1300 K, and averages 7.6 from 300 to 1000 K. The modes and the stiffness are kept as at 0 K, so a real crystal's coefficient usually rises further when hot.", "At 300 K the coefficient is the mean Grüneisen parameter, 1.52, times the heat capacity, 2.26 J/(K cm³), over three times the bulk modulus, 170.5 GPa by Reuss's bound, all at the volume that zero-point motion gives at 0 K. The first two multiply to the thermal pressure coefficient, by which the pressure rises at fixed volume: 3.44 MPa/K. The full quasi-harmonic approximation, which lets the crystal soften as it swells and here, as a simplification, takes each frequency as a straight line in the strain, gives 6.9 × 10⁻⁶/K, which is no surer.", "The lowest third of the modes, at 169 cm⁻¹ on average and with 52% of their kinetic energy on Ru, have a Grüneisen parameter of 1.37, and add 2.2 × 10⁻⁶/K to the mean coefficient. For the middle third (301 cm⁻¹, 83% on P) those are 1.50 and 2.2, and for the highest (385 cm⁻¹, 98% on P) 1.74 and 2.3. In our test, a finer set of wavevectors typically moved such a parameter by under 0.1, but by up to 0.4, and a frequency by up to 6%. No mode at these wavevectors has a negative Grüneisen parameter.", "Zero-point motion changes the static crystal's volume by +0.49%, and warming to 300 K by a further +0.35%, which makes 15.64 Å³ per atom. That takes the bulk modulus from the static crystal's 173.8 GPa to 168.1. The heat capacity at 300 K is 21.3 J/(K·mol of atoms) at constant volume, and 21.5 at constant pressure. Of each, 0.1 is the electrons'.", "The calculated modes' frequencies follow, in cm⁻¹ at the volume of 0 K, with each one's Grüneisen parameter under an even pressure in brackets. At H: 3 × 76 (3.14), 3 × 137 (0.84), 3 × 165 (0.66), 205 (1.35), 3 × 208 (0.96), 3 × 222 (1.02), 2 × 236 (1.78), 3 × 237 (1.32), 3 × 287 (0.78), 3 × 313 (1.21), 3 × 328 (2.01), 2 × 344 (2.02), 3 × 347 (1.90), 3 × 359 (1.71), 2 × 373 (1.25), 373 (1.97), 3 × 375 (1.62), 399 (1.92), 2 × 399 (2.17), 3 × 405 (1.92), 469 (1.07).", "In DFT the crystal is stable at the wavevectors that were calculated, near the volume that zero-point motion gives it, and hasn't been tested elsewhere. The electrons are smeared by 0.25 eV, which can hide an instability that comes from states near the Fermi level. The crystal is stable throughout the zone in the learned potential PET-OMat, on a structure that the potential relaxed and DFT didn't. Left out are defects, melting and other changes of phase, and any anharmonicity beyond the modes' shift with strain."], "on_the_method": {"caveats": ["The wavevectors were chosen by the learned potential PET-OMat, which gives 7.5 × 10⁻⁶/K for the mean coefficient, on a structure that the potential relaxed and DFT didn't. In our tests such a set typically missed a denser one's mean coefficient by 1%, and one time in ten by 4%.", "For the middle third (301 cm⁻¹, 83% on P) those are 1.50 and 2.2, and for the highest (385 cm⁻¹, 98% on P) 1.74 and 2.3. In our test, a finer set of wavevectors typically moved such a parameter by under 0.1, but by up to 0.4, and a frequency by up to 6%."]}}, "run_times": {"this_calculation": ["The learned potential PET-OMat, relaxation, and quasi-harmonic phonons in supercells (17-atom unit cell): 1.7 min on 4 vCPUs (AMD EPYC).", "r²SCAN single point, 10 runs (17 atoms, 6×6×6 k-mesh): 10 to 20 s each on 4 vCPUs, summing to 2.8 min.", "r²SCAN single point, 6 runs (34 atoms, 48 k-points): 21 to 59 s each on 16 vCPUs, summing to 3.3 min.", "Together these used 71 vCPU-minutes."]}}